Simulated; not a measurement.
{"formula": "MnGe(BO3)2", "space_group": "R-3", "property": "refractive index and optical absorption", "method": {"name": "r²SCAN+U by independent particles, moved to HSE06's gap, without excitons, local fields, phonons or spin–orbit coupling", "program": "dft", "known_error": "We have no test on magnets, and in our tests on 54 other crystals with direct gaps over 1.2 eV, it missed the refractive index measured below the gap by 3% on average."}, "notes": ["In a magnet one shift for all transitions is crude, and those within an ion's own shell, which colour many such crystals, are missing.", "The onsets share the error of HSE06's gap. We have no test on such salts of divalent manganese, and in our tests on ten ionic halides without moments, to which it gave 4 to 6 eV, HSE06 was 1.1 to 2.6 eV narrower than the measured band gap.", "The remaining notes are on the crystal's structure and ground state.", "In our tests on oxides of divalent Mn or Ni, the gap in r²SCAN with a U was mostly too narrow, by up to 1.8 eV.", "r²SCAN+U can choose the wrong magnetic order, or give one to a crystal that really has none."], "caution": "Some of these results are doubtful; see the notes after them.", "values": {"refractive_index_at_long_wavelengths": 1.79, "electronic_permittivity": 3.21, "refractive_index_at_589_nm": 1.81, "refractive_index_at_589_nm_by_polarisation": {"across c": 1.84, "along c": 1.76}, "birefringence_at_long_wavelengths": 0.078, "birefringence_at_589_nm": 0.081, "abbe_number": 59, "onset_of_direct_absorption_at_1_per_μm_eV": 5.31, "onset_above_band_gap_eV": 0.23, "onset_of_direct_absorption_at_10_per_μm_eV": 6.15, "direct_absorption_at_589_nm_per_μm": 0, "efficiency_of_an_ideal_solar_cell_0.5_μm_thick_by_direct_absorption_percent": 0.0}, "structure": {"cell": {"a": 4.635, "c": 14.838}, "sites": [["Mn", "3a", 0, 0, 0], ["Ge", "3b", 0, 0, 0.5], ["B", "6c", 0, 0, 0.2387], ["O", "18f", 0.0218, 0.3873, 0.9081]], "relaxed_in": "r²SCAN+U (U = 1.7 eV on Mn)", "starting_structure": "a calculated one from the Open Quantum Materials Database"}, "ground_state": {"method": "r²SCAN+U", "program": "dft", "energy_above_hull_meV_per_atom": 0, "magnetic_order": "antiferromagnetic"}, "notes_on_the_results": {"notes": ["Every transition is moved up by 1.08 eV, which makes the least direct gap 5.08 eV, as in HSE06. That is also its band gap.", "The transition across r²SCAN+U's least direct gap is forbidden or nearly so: its Kane energy 2|p|²/m is under 0.01 eV. The first transition at that point whose mean Kane energy is 1 eV or more lies 1.39 eV higher.", "Some polarisation reaches 1 per μm at 5.27 eV, and at 5.57 eV all of them do, a spread of 0.30 eV. By axis, it is first reached at 5.30 eV across c and 5.57 eV along c.", "Up to 12 eV, the mean ε₂, smoothed, has peaks of 0.65 at 6.2 eV, 0.67 at 6.9 eV and 3.5 at 10.3 eV.", "The order of its spins splits polarisations that the given structure makes alike, so the spread of the onsets is unsure, and the birefringence may owe something to that order."]}, "run_times": {"this_property": ["HSE06 single point with band energies (20 atoms, 36 k-points, bands at 7 k-points, spin-polarised): 36 s on 16 vCPUs (AMD EPYC).", "r²SCAN+U single point with independent-particle optics, 2 runs (20 atoms, 224 k-points, spin-polarised): 52 s (1 k-point for the optics, 41 empty bands) and 56 min (57 empty bands) on 16 vCPUs (AMD EPYC).", "Together these used 15 vCPU-hours."]}}